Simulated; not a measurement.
{"formula": "C6H13O3P", "space_group": "P2_1/m", "property": "Bader charges", "method": {"name": "r²SCAN+rVV10, with Bader's analysis of the density", "program": "our DFT code", "known_error": "In our tests on over 100 crystals, our DFT code's and VASP's mean charges of an element differed by 0.01 e in the median, and by about 0.3 e at most, in perchlorates, where our DFT code's match a calculation with all the electrons."}, "notes": ["Sites are numbered by element in the order of the structure's list, and are given only where an element's atoms differ by 0.05 e or more.", "A Bader charge is not an oxidation state: in a salt it's usually smaller, and in an alloy it also counts how the atoms share the space.", "Our own script averages the atoms' charges, and gives any maximum of the density on a bond between two like atoms of a non-metal or metalloid to those atoms.", "The remaining notes are on the crystal's structure and ground state.", "In a crystal of molecules, the gap in r²SCAN+rVV10 was typically 35 to 45% narrower than by G₀W₀ in our tests."], "caution": "The crystal's structure or ground state is in some doubt; see the notes after the results.", "structure": {"cell": {"a": 6.382, "b": 6.78, "c": 8.949, "beta": 104.03}, "sites": [["C", "2e", 0.2182, 0.25, 0.165], ["C", "2e", 0.2643, 0.25, 0.5008], ["C", "4f", 0.1979, 0.0647, 0.4041], ["C", "4f", 0.2884, 0.0632, 0.2611], ["H", "2e", 0.0415, 0.25, 0.1242], ["H", "2e", 0.1929, 0.25, 0.6002], ["H", "2e", 0.4401, 0.25, 0.5469], ["H", "4f", 0.0215, 0.0567, 0.3673], ["H", "4f", 0.2335, 0.5686, 0.1922], ["H", "4f", 0.2508, 0.5678, 0.4729], ["H", "4f", 0.3045, 0.5574, 0.9201], ["H", "4f", 0.4654, 0.0574, 0.2953], ["P", "2e", 0.3188, 0.25, -0.005], ["O", "2e", 0.564, 0.25, 0.0366], ["O", "4f", 0.2218, 0.0702, 0.8931]], "relaxed_in": "r²SCAN+rVV10", "starting_structure": "a measured one from the Crystallography Open Database"}, "values": {"mean_charges_e": {"C": -0.09, "H": 0.11, "P": 3.63, "O": -1.49}, "charges_of_unlike_sites_e": {"C1": -0.68, "C2": 0.02, "C3": 0.03, "C4": 0.02, "H1": 0.04, "H2": 0.02, "H3": -0.02, "H4": 0.01, "H5": 0.02, "H6": -0.01, "H7": 0.67, "H8": 0.0, "O1": -1.53, "O2": -1.47}, "mean_basin_volumes_Å3": {"C": 8.4, "H": 6.0, "P": 3.5, "O": 17.7}}, "ground_state": {"method": "r²SCAN+rVV10", "program": "our DFT code", "energy_above_hull_meV_per_atom": 32, "magnetic_order": "none"}, "notes_on_the_results": {"notes": ["The remaining notes are on the crystal's structure and ground state.", "Its volume ends 7% smaller and its cell's a ends 6% shorter than in the measured structure from which it began. The calculation leaves out thermal and zero-point expansion."]}, "run_times": {"this_property": ["Our DFT code, r²SCAN+rVV10 single point with Bader charges (46 atoms, 96 k-points): 10 s on 16 vCPUs (AMD EPYC)."]}}